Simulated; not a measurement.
{"formula": "Ho2Be2SiO7", "space_group": "P-42_1m", "property": "lattice thermal conductivity", "of": {"temperature_K": 300}, "method": {"name": "the phonons' Boltzmann equation with three-phonon, four-phonon and isotope scattering, and wave-like tunnelling between branches, on forces from r²SCAN", "program": "Our DFT code, phono3py 4.13 and FourPhonon 1.3, with our own scripts for the force constants", "known_error": "In our test of r²SCAN near 300 K on 44 crystals that are bonded in three dimensions, it lay typically 13% above single crystals' measured values and 50% above polycrystals', and one in ten was off by a factor of 2."}, "notes": ["The conductivity is a mean over directions, for the perfect lattice as it is at 0 K, whether or not that survives to this temperature.", "The force constants were fitted to the forces in 58 randomly displaced supercells, with Born charges found by perturbation theory in our DFT code with r²SCAN.", "The strongest bonds set the cubic forces' share, which says little of a loosely held atom.", "The carriers' medians are weighted by the heat that each mode carries, and that of the free path needn't be the product of the other two. These medians follow whichever modes still carry the heat, so more scattering can raise them.", "Branches are counted from the lowest at each wavevector.", "The phonons' mesh has 225 wavevectors, and a listed mode's share of the heat is that of all its equivalent wavevectors together. The modes nearest Γ also stand for the longer waves that the mesh misses, so their shares, and those of the lowest frequencies, depend on the mesh.", "Tunnelling between branches is in the conductivity, and is left out of the shares of the heat and of the medians.", "The 4f levels of Ho, which scatter phonons and hold heat in a real crystal, are left out.", "An element's sites are numbered in the order in which the structure lists them.", "Wavevectors q are in the reciprocal axes of the conventional cell.", "Our tests of these vibrations against measurement had no crystal with a partly filled 4f shell in the core.", "The remaining notes are on the crystal's structure and ground state.", "Ho is calculated as trivalent, with its 4f electrons held in the core, so their moment and levels are left out. Its PAW file is pslibrary's, regenerated with an added f projector that was set by agreement with VASP.", "The gap in r²SCAN is usually too narrow, but the 4f levels that are left out, above all Pr's and Tb's, can really lie inside a wide gap, and make the real one narrower still."], "values": {"conductivity_W_per_m_K": 7.3, "conductivity_by_axis_W_per_m_K": {"a": 6.8, "b": 6.8, "c": 8.4}, "isotopically_pure_conductivity_W_per_m_K": 7.4, "conductivity_in_100_nm_grains_W_per_m_K": 4.0, "conductivity_by_axis_within_one_100_nm_grain_W_per_m_K": {"a": 4.2, "b": 4.2, "c": 3.5}, "frequency_below_which_heat_is_carried_in_100_nm_grains_cm-1": {"50%": 75, "90%": 364}, "percent_of_heat_by_the_lowest_three_branches_in_100_nm_grains": 64, "lattice_thermal_diffusivity_mm2_per_s": 2.8, "isochoric_heat_capacity_MJ_per_m3_K": 2.6, "heat_carriers": {"median_free_path_nm": 100, "median_speed_km_per_s": 3.6, "median_lifetime_ps": 23, "percent_of_heat_capacity_that_carries_half_the_heat": 0.32}, "frequency_below_which_heat_is_carried_cm-1": {"50%": 54, "90%": 183}, "percent_of_heat_by_frequency_cm-1": {"0 to 50": 32, "50 to 100": 50, "100 to 150": 7, "150 to 200": 2, "200 to 250": 1, "250 to 300": 1, "300 to 350": 1, "350 to 400": 1, "over 400": 4}, "percent_of_heat_by_branch": {"1": 18, "2": 36, "3": 26, "4": 1, "5": 1, "6": 1, "7 to 72": 16}, "modes_that_carry_the_most_heat": [{"branch": 3, "at": "q = (0, 0, 1/9)", "equivalent_wavevectors": 2, "frequency_cm-1": 53, "speed_km_per_s": 6.6, "lifetime_ps": 100, "percent_of_heat": 14.8}, {"branch": 2, "at": "q = (1/5, 0, 1/9)", "equivalent_wavevectors": 8, "frequency_cm-1": 48, "speed_km_per_s": 3.7, "lifetime_ps": 65, "percent_of_heat": 11.9}, {"branch": 2, "at": "q = (1/5, 0, 0)", "equivalent_wavevectors": 4, "frequency_cm-1": 38, "speed_km_per_s": 3.9, "lifetime_ps": 54, "percent_of_heat": 7.0}, {"branch": 3, "at": "q = (1/5, 0, 0)", "equivalent_wavevectors": 4, "frequency_cm-1": 62, "speed_km_per_s": 5.8, "lifetime_ps": 23, "percent_of_heat": 6.8}, {"branch": 1, "at": "q = (1/5, 0, 1/9)", "equivalent_wavevectors": 8, "frequency_cm-1": 46, "speed_km_per_s": 3.6, "lifetime_ps": 31, "percent_of_heat": 5.6}, {"branch": 2, "at": "q = (1/5, 1/5, 1/9)", "equivalent_wavevectors": 8, "frequency_cm-1": 57, "speed_km_per_s": 3.4, "lifetime_ps": 30, "percent_of_heat": 4.4}, {"branch": 2, "at": "q = (1/5, 1/5, 2/9)", "equivalent_wavevectors": 8, "frequency_cm-1": 77, "speed_km_per_s": 3.0, "lifetime_ps": 23, "percent_of_heat": 2.1}, {"branch": 3, "at": "q = (1/5, 0, 1/9)", "equivalent_wavevectors": 8, "frequency_cm-1": 73, "speed_km_per_s": 4.3, "lifetime_ps": 7.7, "percent_of_heat": 2.0}], "heat_capacity_weighted_anharmonic_linewidth_percent_of_frequency": 1.7, "cubic_forces_at_classical_thermal_displacements_percent_of_harmonic": 14, "four_phonon_percent_of_heat_carrying_phonons_scattering": 9, "tunnelling_percent_of_conductivity": 7}, "structure": {"cell": {"a": 7.25, "c": 4.73}, "sites": [["Ho", "4e", 0.1586, 0.6586, 0.4923], ["Be", "4e", 0.3628, 0.8628, 0.0415], ["Si", "2a", 0, 0, 0], ["O", "2c", 0, 0.5, 0.8172], ["O", "4e", 0.3585, 0.8585, 0.7079], ["O", "8f", 0.0818, 0.1623, 0.7984]], "relaxed_in": "r²SCAN", "starting_structure": "a measured one from the Crystallography Open Database"}, "ground_state": {"method": "r²SCAN", "program": "our DFT code", "energy_above_hull_meV_per_atom": 0, "magnetic_order_without_4f_moments": "none"}, "notes_on_the_results": {"notes": ["The conductivity would be 10% higher without four-phonon scattering, and unchanged in the relaxation-time approximation.", "Our own correction for the longest sound waves, which phono3py's mesh samples poorly, gives 21% of the conductivity.", "The grains' walls are taken to scatter every phonon. The conductivity in grains includes 0.55 W/(m K) of tunnelling, which was calculated again with the walls' scattering added to the modes' widths. The values by axis within one grain include tunnelling.", "Tunnelling isn't calculated again for the mean values without four-phonon scattering and with one isotope of each element, but is held at 0.55 W/(m K).", "By the fitted force constants, the lowest optical mode at Γ is 88 cm⁻¹, moving the atoms mostly perpendicular to c, with 96% of its kinetic energy on Ho; and the lowest mode of the waves that double the cell, at X, is 69 cm⁻¹, moving the atoms mostly along c, with 77% of its kinetic energy on Ho and 17% on O (11% on O3). A mode can be low because its atoms are heavy, so these shares needn't show which atom is held most loosely.", "A separate calculation of its harmonic spectrum, by frozen waves, found no imaginary mode at its own wavevectors."]}, "run_times": {"this_property": ["Drawing of randomly displaced supercells: 2 s on 4 vCPUs (AMD EPYC).", "Our DFT code, r²SCAN single point, 58 runs: from 10 s (72 atoms, 2×2×2 k-mesh) to 36 s (120 atoms, 2×2×2 k-mesh) on 16 vCPUs (AMD EPYC), summing to 18 min.", "Our DFT code, r²SCAN single point, 4 runs (72 atoms, 4 k-points): 20 to 22 s each on 4 vCPUs (AMD EPYC), summing to 84 s.", "Our DFT code, r²SCAN DFPT permittivity and Born charges with their ground state (24 atoms, 48 k-points): 66 s on 16 vCPUs (AMD EPYC).", "phono3py and FourPhonon, phonon Boltzmann transport with three-phonon scattering and randomly sampled four-phonon processes, after a fit of force constants to given forces (24 atoms, 225 three-phonon q-points): 3.0 min on 16 vCPUs (Intel Xeon).", "Together these used 5.8 vCPU-hours."]}}